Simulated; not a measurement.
{"formula": "HfZrC2", "space_group": "R-3m", "property": "plasma frequency and Fermi velocity", "method": {"name": "r²SCAN", "program": "The DFT code and BoltzTraP2 26.3.1", "known_error": "In our tests on 28 metals, its plasma frequencies missed the measured ones by 13% in the median and were mostly too high, most of all in the magnets Fe and FeSn, at 1.7 and 2.6 times the measured."}, "notes": ["BoltzTraP2 interpolated the bands from 396 irreducible k-points. The sums over the Fermi surface are at 300 K, without spin–orbit coupling. The plasma frequency is Drude's, unscreened. All electrons are taken to have one mean free path λ, which isn't calculated. Correlations that make electrons heavier are left out."], "values": {"plasma_frequency_eV": 3.52, "rms_fermi_velocity_1e5_m_per_s": 7.06, "resistivity_times_mean_free_path_1e-16_ohm_m2": 29.7, "lowest_plasma_frequency_eV": 3.52, "highest_plasma_frequency_eV": 3.53, "resistivity_times_mean_free_path_along_best_axis_1e-16_ohm_m2": 29.5, "resistivity_times_mean_free_path_along_worst_axis_1e-16_ohm_m2": 29.8}, "structure": {"cell": {"a": 3.306, "c": 16.198}, "sites": [["Hf", "3a", 0, 0, 0], ["Zr", "3b", 0, 0, 0.5], ["C", "6c", 0, 0, 0.2513]], "relaxed_in": "r²SCAN", "starting_structure": "a calculated one from the Alexandria database"}, "ground_state": {"method": "r²SCAN", "program": "dft", "energy_above_hull_meV_per_atom": 2, "magnetic_order": "none"}, "notes_on_the_results": {"notes": ["The plasma frequency is 3.52 eV in the ab plane and 3.53 along c, with a root mean square of 3.52. On their own k-mesh, these sums have 0.12 states per eV and atom at the Fermi level.", "The resistivity times λ is 29.8 × 10⁻¹⁶ Ω m² in the ab plane and 29.5 along c, with a harmonic mean of 29.7."]}, "run_times": {"this_property": ["r²SCAN single point with band energies, 3 runs (4 atoms, 864 k-points): from 9 s (bands at 144 k-points) to 11 s (bands at 396 k-points) on 4 vCPUs (AMD EPYC), summing to 29 s.", "BoltzTraP2, band interpolation and Boltzmann transport, 2 runs (4 atoms, 4 bands): 9 s (396 irreducible k-points) and 10 s (144 irreducible k-points) on 4 vCPUs (Intel Xeon).", "Together these used 3.2 vCPU-minutes."]}}